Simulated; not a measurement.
{"formula": "LaGaTiO5", "space_group": "C2/c", "property": "surface energy and band edges", "of": {"face": "(1 1 -2)", "termination": "O, with O at 0.47 Å and O at 0.73 Å beneath it as cut"}, "method": {"name": "r²SCAN on a slab, with HSE06 for the band edges that are marked so", "program": "dft", "known_error": "In our tests on ten faces, ionisation energies were on average 0.4 eV off in HSE06 and 0.8 in r²SCAN, and up to 1.1 and 1.7 too low (MgO), and seven faces' affinities 0.3 and 0.4 eV off on average, and up to 0.9 and 1.2; the surface energy is untested."}, "notes": ["The cut breaks 9.7 La–O (2.60 to 3.25 Å), 3.2 Ga–O (1.83 Å) and 3.2 Ti–O (1.90 Å) bonds per nm², for the two new faces together.", "The slab is bare and stoichiometric. A learned potential (PET-OMat) chose its cut and starting positions, from which r²SCAN relaxed it, with its middle held. A reconstruction may have been missed.", "The remaining notes are on the crystal's structure and ground state.", "In a wide-gap oxide of Ti, V, Nb, Ta, Mo or W, the gap in r²SCAN is typically 0 to 15% below the measured edge of absorption, by our tests."], "caution": "Some of these results are doubtful; see the notes after them.", "values": {"surface_energy_J_per_m2": 0.99, "ionisation_energy_eV": 6.54, "electron_affinity_eV": 3.19, "ionisation_energy_hse06_eV": 7.25, "electron_affinity_hse06_eV": 2.7, "gap_at_face_eV": 3.35, "tensile_surface_stress_averaged_over_directions_N_per_m": -0.4, "outer_atoms_move_out_from_slab_middle_A": {"O": -0.09}}, "structure": {"cell": {"a": 6.709, "b": 9.115, "c": 7.216, "beta": 112.3}, "sites": [["La", "4e", 0, 0.3304, 0.25], ["Ga", "4e", 0, 0.6842, 0.25], ["Ti", "4a", 0, 0, 0], ["O", "4e", 0, 0.0655, 0.25], ["O", "8f", 0.1034, 0.2029, 0.5965], ["O", "8f", 0.1937, 0.4435, 0.9256]], "relaxed_in": "r²SCAN", "starting_structure": "a calculated one from the Alexandria database", "slab": {"atoms": 96, "thickness_A": 19.9, "surface_cell": {"a": 5.66, "b": 10.91, "gamma": 86.5}}}, "ground_state": {"method": "r²SCAN", "program": "dft", "energy_above_hull_meV_per_atom": 30, "magnetic_order": "none"}, "notes_on_the_results": {"notes": ["The surface stress isn't converged with thickness: a thinner slab gives -0.1 N/m."]}, "run_times": {"this_property": ["The learned potential PET-OMat, first guess at the structure, which DFT may not use (16 atoms): 8 s on 4 vCPUs (Intel Xeon).", "The learned potential PET-OMat, screening and relaxations of candidate slabs, 3 runs (at most 128 atoms): from 2.1 min (1 face) to 9.9 min (14 faces) on 16 vCPUs, summing to 15 min.", "r²SCAN relaxation in a fixed cell, 8 runs (cell with vacuum): from 23 s (48 atoms, 9 k-points, 8 steps) to 2.1 min (64 atoms, 9 k-points, 8 steps) on 16 vCPUs, summing to 6.5 min.", "r²SCAN single point, 12 runs (cell with vacuum): from 10 s (48 atoms, 6 k-points) to 43 s (96 atoms, 8 k-points) on 16 vCPUs, summing to 4.3 min.", "r²SCAN single point, 3 runs (16 atoms): from 15 s (72 k-points) to 19 s (64 k-points) on 4 vCPUs (Intel Xeon), summing to 52 s.", "r²SCAN single point with band energies, 4 runs (cell with vacuum): from 51 s to 89 s (both of those: 64 atoms, 12 k-points, bands at 29 k-points) on 16 vCPUs, summing to 4.9 min.", "r²SCAN single point with band energies, 2 runs (16 atoms, bands at 1 k-point): 8 s (24 k-points) and 9 s (45 k-points) on 4 vCPUs (Intel Xeon).", "HSE06 single point with band energies (16 atoms, 24 k-points, bands at 3 k-points): 12 s on 16 vCPUs (AMD EPYC).", "HSE06 single point, 4 runs (cell with vacuum): from 57 s (48 atoms, 6 k-points) to 3.2 min (64 atoms, 6 k-points) on 16 vCPUs, summing to 7.5 min.", "Together these used 10 vCPU-hours.", "These runs were for 4 cuts of its faces together."]}}